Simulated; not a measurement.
{"formula": "Sc2CrB6", "space_group": "Pbam", "property": "surface energy and work function", "of": {"face": "(1 0 0)", "termination": "B, with half a plane of B at 0.38 Å and Sc at 1.03 Å beneath it as cut"}, "method": {"name": "r²SCAN on a slab", "program": "dft", "known_error": "In our r²SCAN tests on four faces of Fe and Ni, work functions were 0.25 to 1.0 eV too low, and Fe's mean surface energy matched measurement; other magnets' are untested."}, "notes": ["The slab was started in the crystal's magnetic order, and no other was tried at the face.", "The surface stress is rough: in our test on one face of a metal, it went from 0.8 to 1.9 N/m with the mesh and the thickness.", "The moments are sizes, for each element's outermost atoms, however deep those lie. Each is within a sphere whose radius is about 0.4 of its atom's shortest bond, so a change in that bond at the face changes the value by that alone.", "The cut isn't flat, but goes round some atoms.", "The cut breaks 53.0 Sc–B (2.45 to 2.69 Å), 10.6 B–B (1.75 to 1.79 Å), 10.6 Sc–Cr (2.74 to 3.08 Å) and 10.6 Sc–Sc (3.36 to 3.42 Å) bonds per nm², for the two new faces together.", "The slab is bare and stoichiometric. A learned potential (PET-OMat) chose its cut and starting positions, from which r²SCAN relaxed it. A reconstruction may have been missed, and no other thickness was tried.", "The remaining notes are on the crystal's structure and ground state.", "r²SCAN puts the magnetic metals Cr, Fe and Co too low in energy beside many of their compounds, so one that has been made can seem unstable, most of all where that element is among its competing phases.", "r²SCAN can give a metal moments that are too large, or that the real one lacks, and can choose the wrong order."], "caution": "The crystal's structure or ground state is in some doubt; see the notes after the results.", "structure": {"cell": {"a": 8.892, "b": 11.168, "c": 3.38}, "sites": [["Sc", "4g", 0.0572, 0.1299, 0], ["Sc", "4g", 0.1779, 0.4146, 0], ["Cr", "4g", 0.1405, 0.6804, 0], ["B", "4h", 0.0197, 0.2884, 0.5], ["B", "4h", 0.0533, 0.5653, 0.5], ["B", "4h", 0.0991, 0.9727, 0.5], ["B", "4h", 0.1306, 0.8172, 0.5], ["B", "4h", 0.2056, 0.237, 0.5], ["B", "4h", 0.2485, 0.0796, 0.5]], "relaxed_in": "r²SCAN", "starting_structure": "a measured one from the Crystallography Open Database", "slab": {"atoms": 144, "thickness_A": 17.8, "surface_cell": {"a": 3.38, "b": 22.34, "gamma": 90.0}}}, "values": {"surface_energy_J_per_m2": 3.36, "work_function_eV": 4.41, "tensile_surface_stress_averaged_over_directions_N_per_m": 0.9, "outer_atoms_move_out_from_slab_middle_A": {"B": -0.25}, "moment_within_spheres_of_topmost_atoms_μB": {"Cr": 1.04}, "their_moment_within_spheres_in_the_crystal_μB": {"Cr": 1.57}}, "ground_state": {"method": "r²SCAN", "program": "dft", "energy_above_hull_meV_per_atom": 1, "magnetic_order": "antiferromagnetic", "kind_of_order_is_decided_in_this_method": false}, "notes_on_the_results": {"notes": ["The remaining notes are on the crystal's structure and ground state.", "The magnetic order is undecided, since the lowest states are too close to rank with confidence."]}, "run_times": {"this_property": ["The learned potential PET-OMat, first guess at the structure, which DFT may not use (72 atoms): 15 s on 4 vCPUs (AMD EPYC).", "The learned potential PET-OMat, screening and relaxations of candidate slabs, 5 runs: from 18 s (at most 96 atoms) to 6.3 min (at most 200 atoms, 3 faces) on 16 vCPUs (AMD EPYC), summing to 13 min.", "r²SCAN relaxation in a fixed cell, 4 runs (spin-polarised, cell with vacuum): from 2.7 min (72 atoms, 33 k-points, 7 steps) to 12 min (144 atoms, 22 k-points, 5 steps) on 16 vCPUs (AMD EPYC), summing to 22 min.", "r²SCAN single point, 7 runs (spin-polarised): from 2.2 min (72 atoms, 320 k-points) to 11 min (144 atoms, 48 k-points, cell with vacuum) on 16 vCPUs (AMD EPYC), summing to 32 min.", "Together these used 18 vCPU-hours.", "These runs were for 4 cuts of its faces together."]}}